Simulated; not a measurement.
{"formula": "Mg4ZrAg5", "space_group": "P4/mmm", "property": "magnetic ground state among collinear orders", "method": {"name": "r²SCAN", "program": "dft", "known_error": "On metals with no moment on V to Ni or in an f shell in our tests, it told rightly whether a magnet has a net moment or is an antiferromagnet in 4 of 7, gave moments to 7 of 18 that have no magnetic order, and made weak magnets' moments several times too large. Its competing phases and elements may have used any of our builds. Put on one zero, their energies agreed within 0.13 meV per atom in nine of ten, but about one magnetic run in fifty ended in another state."}, "notes": ["The moments are spins alone, and a site's is that within a sphere whose radius is about 0.4 of its atom's shortest bond.", "The polarisation is averaged over about 0.1 eV.", "r²SCAN can give a metal moments that are too large, or that the real one lacks, and can choose the wrong order."], "caution": "Some of these results are doubtful; see the notes after them.", "values": {"magnetic_order": "ferromagnetic", "kind_of_order_is_decided_in_this_method": false, "net_moment_μB_per_formula_unit": 0.77, "magnetisation_T": 0.049, "site_moments_μB": {"Zr": 0.48}, "spin_polarisation_at_fermi_level_percent": 10, "list_of_orders": [{"order": "parallel spins", "energy_meV_per_magnetic_atom": 0}, {"order": "spins opposed in none of the Zr–Zr pairs at 3.25 Å, none at 4.59 Å and all at 17.48 Å", "energy_meV_per_magnetic_atom": 2.8}, {"order": "spins opposed in 1/4 of the Zr–Zr pairs at 3.25 Å, half at 4.59 Å and none at 17.48 Å", "energy_meV_per_magnetic_atom": 16.3}, {"order": "spins opposed in half of the Zr–Zr pairs at 3.25 Å, half at 4.59 Å and none at 17.48 Å", "energy_meV_per_magnetic_atom": 25}]}, "structure": {"cell": {"a": 3.247, "c": 17.48}, "sites": [["Mg", "2g", 0, 0, 0.2074], ["Mg", "2g", 0, 0, 0.403], ["Zr", "1a", 0, 0, 0], ["Ag", "1d", 0.5, 0.5, 0.5], ["Ag", "2h", 0.5, 0.5, 0.1115], ["Ag", "2h", 0.5, 0.5, 0.3057]], "relaxed_in": "r²SCAN", "starting_structure": "a calculated one from the Alexandria database"}, "ground_state": {"method": "r²SCAN", "program": "dft", "energy_above_hull_meV_per_atom": 22}, "notes_on_the_results": {"notes": ["By their coarse meshes of k-points, the list's energies can be several meV off.", "The magnetic order is undecided, since the lowest states are too close to rank with confidence. One of them has opposed spins and no net moment, and the values are for another.", "This is the lowest state found from nine collinear starts. The list's distances and energies, per Zr, are from rougher runs with fewer k-points, on the structure relaxed from parallel spins. With the full k-points, and relaxed only where that promised a gain, the best other state lies 2.4 meV per Zr higher. The list leaves out further states, from +41 up."]}}